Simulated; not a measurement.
{"formula": "Y2PtAgGa4", "space_group": "Amm2", "property": "electric field gradients and quadrupole couplings", "method": {"name": "r²SCAN", "program": "dft", "known_error": "These runs use's own PAW data, which differ from the ground state's."}, "notes": ["The gradients are for atoms at rest. Vzz is the tensor's principal value of largest size. A coupling is the size of eQVzz/h, for the isotope's tabulated quadrupole moment Q (Stone, IAEA, INDC(NDS)-0833, 2021). A site's number counts its element's sites in the structure's order.", "Spin–orbit coupling is left out, which can move the gradients at and beside Pt. In our tests it moved some heavy elements' by next to nothing, and Bi's in Bi₂Se₃ by over half.", "At Y1, Y2, Ag, Ga1 and Ga2, a coarser mesh of k-points may change the gradient by up to a quarter, or by 0.04 × 10²¹ V/m² where it is small.", "We haven't compared a gradient at Pt with measurement, so the known error doesn't cover it."], "caution": "Some of these results are doubtful; see the notes after them.", "structure": {"cell": {"a": 6.576, "b": 4.443, "c": 10.212}, "sites": [["Y", "2a", 0, 0, 0], ["Y", "2b", 0.5, 0, 0.1786], ["Pt", "2a", 0, 0, 0.2896], ["Ag", "2b", 0.5, 0, 0.8871], ["Ga", "4c", 0.1942, 0, 0.7124], ["Ga", "4c", 0.2999, 0, 0.4645]], "relaxed_in": "r²SCAN", "starting_structure": "a calculated one from the Open Quantum Materials Database"}, "values": {"sites": {"Y1": {"Vzz_1e21_V_per_m2": 4.17, "asymmetry": 0.86}, "Y2": {"Vzz_1e21_V_per_m2": 0.59, "asymmetry": 0.08}, "Pt": {"Vzz_1e21_V_per_m2": 10.3, "asymmetry": 0.47, "Vzz_axis": "along a"}, "Ag": {"Vzz_1e21_V_per_m2": 2.57, "asymmetry": 0.2}, "Ga1": {"Vzz_1e21_V_per_m2": 4.66, "asymmetry": 0.12, "isotope": "69Ga", "quadrupole_coupling_size_MHz": 19.3, "highest_NQR_line_MHz": 9.67}, "Ga2": {"Vzz_1e21_V_per_m2": 1.99, "asymmetry": 0.39, "isotope": "69Ga", "quadrupole_coupling_size_MHz": 8.23, "highest_NQR_line_MHz": 4.22}}}, "ground_state": {"method": "r²SCAN", "program": "dft", "energy_above_hull_meV_per_atom": 39, "magnetic_order": "none"}, "notes_on_the_results": {"notes": ["By Löwdin's projections in the DFT code, Pt's d orbitals hold 8.95 electrons, and dxy + dx²−y² − (dxz + dyz)/2 − dz² is +0.04, with z along the axis of Vzz. These counts move charge from anions to cations, so they compare only between sites with like neighbours, and to about 0.03 electron. A positive imbalance makes Vzz more positive, but uneven p orbitals, which aren't counted, often outweigh it.", "The gradient at Pt is what is left of large parts that cancel.", "Where the asymmetry is near 1, Vzz's sign and axis say little."]}, "run_times": {"this_property": ["r²SCAN single point with electric field gradients (8 atoms, 2,560 k-points): 92 s on 4 vCPUs (Intel Xeon).", "r²SCAN single point with electric field gradients on a coarser k-mesh as a check (8 atoms, 1,350 k-points): 88 s on 4 vCPUs (Intel Xeon).", "r²SCAN single point (8 atoms, 600 k-points): 57 s on 4 vCPUs (AMD EPYC).", "Together these used 16 vCPU-minutes."]}}